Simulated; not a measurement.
{"formula": "Zn4In2O7", "space_group": "P6_3/mmc", "property": "band gap under pressure", "method": {"name": "r²SCAN, from cells of slightly less and more volume with the shape and atoms relaxed, at 0 K", "program": "dft", "known_error": "In our tests of r²SCAN on nine mostly stiff crystals without moments, the gap's dE/d ln V was on average 1.0 eV from the measured one and its dE/dP 7 meV per GPa, though a soft crystal's error per GPa can be many times that."}, "notes": ["The remaining notes are on the crystal's structure and ground state.", "The gap of an oxide of Zn, Cd, In or tetravalent Sn in r²SCAN is often half the real one."], "values": {"gap_slope_with_pressure_meV_per_GPa": 6.9, "gap_slope_with_log_volume_eV": -1.04, "least_direct_gap_slope_with_log_volume_eV": -1.04, "hydrostatic_bulk_modulus_GPa": 150}, "structure": {"cell": {"a": 3.388, "c": 33.008}, "sites": [["Zn", "4e", 0, 0, 0.1665], ["Zn", "4f", "1/3", "2/3", 0.0906], ["In", "2a", 0, 0, 0], ["In", "2c", "1/3", "2/3", 0.25], ["O", "2b", 0, 0, 0.25], ["O", "4e", 0, 0, 0.1071], ["O", "4f", "1/3", "2/3", 0.0314], ["O", "4f", "1/3", "2/3", 0.1836]], "relaxed_in": "r²SCAN", "starting_structure": "a calculated one from the Alexandria database"}, "ground_state": {"method": "r²SCAN", "program": "dft", "energy_above_hull_meV_per_atom": 79, "band_gap_eV": 1.13, "magnetic_order": "none"}, "notes_on_the_results": {"notes": ["With 2% less and more volume (steps of 0.02 in ln V), and the shape and atoms relaxed, the pressure changes by +3.13 and −2.87 GPa, which is a bulk modulus of 150 GPa. Each 1% of volume changes a by 0.29% and c by 0.42%.", "The r²SCAN gap changes by +17 meV when squeezed and by −24 meV when stretched, so dE/d ln V is −1.04 eV and dE/dP is 6.9 meV per GPa.", "The gap stays direct, so the least direct gap has nearly the same slope."]}, "run_times": {"this_property": ["r²SCAN relaxation in a fixed cell, 5 runs (26 atoms, 242 k-points): from 10 s (1 step) to 36 s (4 steps) on 16 vCPUs (AMD EPYC), summing to 1.7 min.", "r²SCAN single point with band energies, 3 runs (26 atoms, 49 k-points, bands at 22 k-points): 7 to 9 s each on 16 vCPUs (AMD EPYC), summing to 24 s.", "Together these used 33 vCPU-minutes."]}}